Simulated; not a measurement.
{"series": "added Br (1/2 for each (1×1) cell), on bare bcc (110) faces of the class: metal", "what_changes": "the material, and with it the slab's cell and thickness", "about": "These values are gathered from the members' own records, and the series may have further members that aren't given here. A pair of members is compared in the methods that have both. The methods disagree on it if two put it in opposite orders, each by more than any stated margin, and it's otherwise too close to tell if one is within that margin. Signs are counted likewise. A percentage is null where the mean size is within the margin. Agreement between methods doesn't show that they're right.", "quantities": [{"quantity": "the mean energy of 1/2 Br₂(g) → Br(surface), in eV", "methods_and_checks": ["r²SCAN+rVV10, on the lowest structures that a search on learned potentials and DFT's relaxations found. A mean or a change counts from the starting surface. RPBE and rev-vdW-DF2 are single points on the r²SCAN+rVV10 structures and lattice, and of those only rev-vdW-DF2 has dispersion. The cell keeps the untreated lattice, so a modified layer can be strained. Energies have no zero-point, thermal or spin–orbit terms, and none is a barrier. Against measurements, r²SCAN+rVV10 overbound atoms on metals by a mean 12% of their bonds (28% for halogens), where RPBE erred by 5%, and its shifts of levels were off by 38%. Both missed our marks."], "members": [{"member": "bare Mo(110), at 7.2 per nm²", "note": "The added atoms lie on the surface, and break none of its back bonds.", "r²SCAN+rVV10": -2.88, "RPBE": -2.07, "rev-vdW-DF2": -2.63}, {"member": "bare Nb(110), at 6.5 per nm²", "note": "The added atoms lie on the surface, and break none of its back bonds.", "r²SCAN+rVV10": -3.38, "RPBE": -2.56, "rev-vdW-DF2": -3.06}, {"member": "bare W(110), at 7.1 per nm²", "note": "The added atoms lie on the surface, and break none of its back bonds.", "r²SCAN+rVV10": -2.69, "RPBE": -1.89, "rev-vdW-DF2": -2.45}], "agreement": {"margin": 0.03, "all methods": {"on_each_member's_sign": {"agree": 3, "disagree": 0}, "on_each_pair's_order": {"agree": 3, "disagree": 0}}, "RPBE against r²SCAN+rVV10": {"on_each_member's_sign": {"agree": 3, "disagree": 0}, "on_each_pair's_order": {"agree": 3, "disagree": 0}, "mean_difference": 0.81, "mean_absolute_difference_as_percent_of_the_mean_size": 27.2, "mean_absolute_difference_in_changes_between_members_as_percent_of_their_mean_size": 2.9}, "rev-vdW-DF2 against r²SCAN+rVV10": {"on_each_member's_sign": {"agree": 3, "disagree": 0}, "on_each_pair's_order": {"agree": 3, "disagree": 0}, "mean_difference": 0.27, "mean_absolute_difference_as_percent_of_the_mean_size": 9.1, "mean_absolute_difference_in_changes_between_members_as_percent_of_their_mean_size": 11.6}}}, {"quantity": "the change of the work function, in eV", "methods_and_checks": ["r²SCAN+rVV10, on the lowest structures that a search on learned potentials and DFT's relaxations found. A mean or a change counts from the starting surface. RPBE and rev-vdW-DF2 are single points on the r²SCAN+rVV10 structures and lattice, and of those only rev-vdW-DF2 has dispersion. The cell keeps the untreated lattice, so a modified layer can be strained. Energies have no zero-point, thermal or spin–orbit terms, and none is a barrier. Against measurements, r²SCAN+rVV10 overbound atoms on metals by a mean 12% of their bonds (28% for halogens), where RPBE erred by 5%, and its shifts of levels were off by 38%. Both missed our marks."], "members": [{"member": "bare Mo(110), at 7.2 per nm²", "r²SCAN+rVV10": -0.31, "RPBE": -0.26, "rev-vdW-DF2": -0.34}, {"member": "bare Nb(110), at 6.5 per nm²", "r²SCAN+rVV10": -0.61, "RPBE": -0.5, "rev-vdW-DF2": -0.52}, {"member": "bare W(110), at 7.1 per nm²", "r²SCAN+rVV10": -0.68, "RPBE": -0.64, "rev-vdW-DF2": -0.67}], "agreement": {"margin": 0.03, "all methods": {"on_each_member's_sign": {"agree": 3, "disagree": 0}, "on_each_pair's_order": {"agree": 3, "disagree": 0}}, "RPBE against r²SCAN+rVV10": {"on_each_member's_sign": {"agree": 3, "disagree": 0}, "on_each_pair's_order": {"agree": 3, "disagree": 0}, "mean_difference": 0.0667, "mean_absolute_difference_as_percent_of_the_mean_size": 12.5, "mean_absolute_difference_in_changes_between_members_as_percent_of_their_mean_size": 18.9}, "rev-vdW-DF2 against r²SCAN+rVV10": {"on_each_member's_sign": {"agree": 3, "disagree": 0}, "on_each_pair's_order": {"agree": 3, "disagree": 0}, "mean_difference": 0.0233, "mean_absolute_difference_as_percent_of_the_mean_size": 8.1, "mean_absolute_difference_in_changes_between_members_as_percent_of_their_mean_size": 32.4}}}]}